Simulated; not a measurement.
{"material": "amorphous Hf₅₅Zr₃₂Si₁₃ oxide", "family": "amorphous high-κ oxides", "design": {"base": "Hf", "second": "Si", "second_percent": 13, "third": "Zr", "third_percent": 32, "fourth": null, "fourth_percent": 0, "nitrogen": 0}, "nominal_atomic_percent": {"Hf": 18.33, "O": 66.67, "Si": 4.33, "Zr": 10.67}, "method": "One cell of this glass, which learned potentials quenched from the melt and DFT then relaxed. One cell's values scatter about the glass's. Springs kept the hot anions from pairing. So fast a quench leaves more disorder than a real glass has, and the composition may really crystallise or unmix. VASP then calculated the cells in r²SCAN+rVV10 at one k-point, without spin. A cell counts as relaxed if no force is over 0.15 eV/Å. A learned potential proposes how the ions follow a strain or a field, and directions in which it slides are pinned. That can leave one cell's modulus a fifth too high. The moduli are Voigt's averages, an upper bound. Neighbours are counted within 1.32 times the cation's usual distance to its three nearest anions, and their means are over the cations. The mean bond length averages each kind of bond's median. The formation energy is from the elements' crystals and molecules, whose runs had their own cutoff and k-meshes, with no correction. The electrons' responses are plain r²SCAN's. The spectrum is of independent electrons on a finer mesh, with the empty bands raised by HSE06's shift. Tauc's line is fitted where α is 30,000 to 200,000 per cm, and no gap is given where it ends well below the cells' lowest transitions. The index is at 633 nm, from ε∞ in a finite field, with that spectrum's dispersion.", "check_against_measurements": {"summary": "Against measurements on dense films and bulk glasses of oxides and oxynitrides, this method's mean error, and its root-mean-square error in a change, were: density 1% low and 5% (45 cases); Young's modulus 18% low and 21% (29 cases); index 1% high and 3% (34 cases); dielectric constant κ 3% low and 37% (76 cases); Tauc gap 13% low and 23% (31 cases, and 1 with no value). Over amorphous materials of all sorts, they were 1% high and 2% for 50 bond lengths, and 1% high and 13% for 53 coordination numbers. No formation energy or thermal conductivity was compared.", "properties": {"density": {"bar": "met", "least_change_taken_as_resolved": "12%"}, "Young's modulus": {"bar": "missed, with an error in a change of 21% (23% among films), against a bar of 11% and 64% for predicting no change", "least_change_taken_as_resolved": "26%"}, "refractive index": {"bar": "missed, with an error in a change of 4.1% among films, against a bar of 3.5% and 19% for predicting no change", "least_change_taken_as_resolved": "7%"}, "dielectric constant κ": {"bar": "missed, with an error in a change of 37% (45% among films), against a bar of 15% and 90% for predicting no change", "least_change_taken_as_resolved": "57%"}, "Tauc gap": {"bar": "missed, with an error in a change of 23%, against a bar of 9% and 39% for predicting no change", "least_change_taken_as_resolved": "26%"}, "mean bond length": {"bar": "missed, with an error in a change of 2.7% among films, against a bar of 2% and 22% for predicting no change", "least_change_taken_as_resolved": "4%"}, "mean coordination number": {"bar": "missed, with an error in a change of 13% (15% among films), against a bar of 10% and 69% for predicting no change", "least_change_taken_as_resolved": "17%"}}}, "known_limit": "In the comparison with measurements, five of nine films with much La or Zr had a calculated κ of 1.6 to 1.8 times the measured one, though two of LaLuO₃ had a third too little. So a rise in κ that comes from adding either may not be real.", "atoms_in_the_cell": {"Hf": 19, "O": 68, "Si": 4, "Zr": 11}, "density_g_per_cm3": 7.455, "youngs_modulus_gpa": 152.205, "mean_coordination": 6.176, "mean_bond_length_angstrom": 2.079, "formation_energy_ev_per_atom": -3.616, "bulk_modulus_gpa": 126.489, "shear_modulus_gpa": 58.565, "failures": [], "structure_from_the_learned_potential": {"cubic_cell_side_angstrom": 10.772, "positions_angstrom": {"Hf": [[8.966, 4.026, 7.519], [4.477, 0.233, 0.24], [2.132, 4.301, 2.477], [6.258, 2.813, 9.839], [7.651, 7.418, 7.219], [4.707, 7.353, 3.833], [5.716, 1.958, 5.987], [3.179, 5.117, 9.432], [4.988, 5.51, 1.368], [0.112, 5.933, 5.366], [7.235, 5.04, 4.24], [1.106, 9.565, 6.325], [0.749, 0.804, 0.773], [7.335, 8.114, 1.718], [0.322, 6.515, 8.48], [7.882, 0.361, 0.382], [9.759, 8.891, 9.915], [2.249, 9.15, 9.347], [5.807, 4.817, 7.328]], "O": [[2.433, 0.369, 10.381], [7.683, 4.22, 6.003], [1.648, 4.952, 4.442], [9.834, 2.128, 4.096], [4.239, 1.07, 7.192], [0.299, 7.435, 2.401], [8.15, 4.126, 2.765], [1.058, 2.462, 1.87], [7.414, 9.642, 3.159], [5.048, 4.312, 9.206], [1.735, 4.476, 0.044], [9.861, 4.03, 0.394], [0.795, 9.163, 0.072], [3.914, 0.742, 2.068], [7.004, 7.276, 3.698], [2.632, 3.632, 8.158], [4.59, 1.032, 4.491], [6.243, 1.623, 0.96], [0.708, 7.818, 5.499], [3.017, 6.217, 2.193], [3.47, 8.847, 0.31], [3.32, 8.79, 3.24], [4.545, 3.758, 6.087], [8.155, 3.548, 9.447], [4.317, 9.84, 9.037], [0.073, 4.873, 2.49], [9.477, 1.27, 1.281], [0.378, 8.551, 8.304], [1.521, 10.317, 2.2], [0.772, 2.199, 9.879], [4.411, 6.405, 10.432], [5.384, 7.519, 1.818], [6.558, 4.505, 0.534], [1.718, 5.852, 6.936], [1.815, 10.63, 7.995], [5.379, 5.355, 3.398], [7.125, 0.908, 9.379], [2.914, 8.297, 7.43], [4.094, 6.003, 7.711], [9.327, 6.137, 4.098], [10.691, 4.505, 8.835], [1.781, 2.071, 6.4], [9.602, 6.265, 7.017], [3.978, 3.763, 1.516], [10.588, 3.95, 6.15], [6.391, 6.32, 6.0], [6.169, 9.712, 0.42], [3.134, 9.869, 5.654], [5.889, 8.219, 7.968], [9.11, 2.046, 7.232], [8.707, 6.505, 1.6], [6.399, 2.86, 7.7], [9.495, 0.125, 9.692], [8.149, 8.645, 5.694], [4.382, 1.835, 9.804], [6.302, 2.918, 4.217], [2.036, 6.869, 9.481], [7.07, 7.227, 10.568], [9.73, 6.82, 9.894], [8.723, 9.306, 0.817], [10.095, 10.609, 6.647], [3.539, 6.736, 5.28], [6.628, 0.172, 6.613], [7.51, 5.651, 8.373], [3.085, 3.045, 3.821], [8.393, 8.944, 8.389], [5.567, 8.88, 5.015], [1.038, 0.153, 4.786]], "Si": [[9.987, 6.261, 2.574], [7.132, 8.767, 4.481], [0.382, 3.737, 10.227], [3.063, 6.831, 6.783]], "Zr": [[4.875, 2.396, 2.908], [8.384, 0.189, 7.801], [2.711, 1.615, 8.53], [2.53, 3.806, 5.919], [9.71, 3.019, 2.365], [5.35, 8.142, 9.983], [4.739, 9.85, 6.931], [2.011, 8.316, 1.761], [8.218, 5.362, 10.467], [2.862, 10.754, 3.853], [10.623, 1.697, 5.789]]}}, "structure_relaxed_by_dft": {"cubic_cell_side_angstrom": 10.761, "positions_angstrom": {"Hf": [[8.949, 4.02, 7.515], [4.463, 0.216, 0.236], [2.126, 4.275, 2.463], [6.243, 2.813, 9.83], [7.655, 7.416, 7.198], [4.731, 7.371, 3.856], [5.724, 1.956, 5.979], [3.178, 5.111, 9.423], [4.976, 5.516, 1.382], [0.118, 5.911, 5.344], [7.232, 5.039, 4.236], [1.101, 9.555, 6.325], [0.739, 0.779, 0.764], [7.322, 8.121, 1.719], [0.313, 6.512, 8.448], [7.87, 0.36, 0.402], [9.739, 8.867, 9.919], [2.241, 9.128, 9.343], [5.796, 4.825, 7.317]], "O": [[2.43, 0.358, 10.374], [7.658, 4.235, 6.009], [1.659, 4.939, 4.424], [9.787, 2.137, 4.101], [4.24, 1.073, 7.18], [0.291, 7.427, 2.435], [8.139, 4.137, 2.738], [1.052, 2.451, 1.862], [7.397, 9.685, 3.141], [5.04, 4.302, 9.186], [1.738, 4.455, 0.048], [9.852, 4.029, 0.393], [0.79, 9.143, 0.086], [3.912, 0.727, 2.065], [7.017, 7.312, 3.687], [2.641, 3.626, 8.145], [4.61, 1.022, 4.483], [6.233, 1.626, 0.971], [0.714, 7.795, 5.517], [2.991, 6.202, 2.151], [3.47, 8.827, 0.308], [3.328, 8.779, 3.24], [4.554, 3.752, 6.073], [8.147, 3.552, 9.439], [4.313, 9.832, 9.037], [0.068, 4.866, 2.492], [9.467, 1.26, 1.29], [0.371, 8.547, 8.306], [1.527, 10.304, 2.2], [0.771, 2.187, 9.869], [4.419, 6.388, 10.41], [5.371, 7.52, 1.816], [6.535, 4.504, 0.53], [1.708, 5.837, 6.921], [1.825, 10.607, 7.985], [5.382, 5.382, 3.402], [7.124, 0.915, 9.384], [2.901, 8.289, 7.429], [4.08, 5.993, 7.696], [9.298, 6.119, 4.1], [10.686, 4.498, 8.817], [1.781, 2.058, 6.394], [9.586, 6.257, 6.999], [3.981, 3.759, 1.52], [10.581, 3.948, 6.143], [6.384, 6.336, 5.968], [6.166, 9.701, 0.422], [3.127, 9.853, 5.644], [5.882, 8.195, 7.955], [9.093, 2.044, 7.224], [8.692, 6.51, 1.599], [6.404, 2.865, 7.69], [9.495, 0.115, 9.697], [8.16, 8.662, 5.687], [4.382, 1.82, 9.79], [6.308, 2.925, 4.209], [2.028, 6.86, 9.467], [7.07, 7.229, 10.561], [9.723, 6.802, 9.883], [8.72, 9.299, 0.832], [10.09, 10.599, 6.659], [3.53, 6.742, 5.267], [6.623, 0.173, 6.614], [7.497, 5.651, 8.362], [3.083, 3.013, 3.81], [8.376, 8.929, 8.393], [5.577, 8.9, 5.015], [1.023, 0.158, 4.78]], "Si": [[9.965, 6.252, 2.576], [7.145, 8.808, 4.472], [0.379, 3.729, 10.21], [3.047, 6.826, 6.767]], "Zr": [[4.892, 2.37, 2.886], [8.38, 0.192, 7.807], [2.705, 1.61, 8.524], [2.541, 3.788, 5.9], [9.695, 3.011, 2.36], [5.343, 8.13, 9.973], [4.726, 9.842, 6.923], [2.016, 8.281, 1.77], [8.205, 5.359, 10.465], [2.854, 10.751, 3.844], [10.608, 1.691, 5.782]]}}, "run_times": ["melt and quench on the learned potential PET-MAD-S 1.6 (with VASP's single points, to correct its pressure), 6 runs (99 to 102 atoms): 4,704 to 10,999 s each on 4 vCPUs (AMD EPYC, Intel Xeon).", "r²SCAN+rVV10 relaxation in VASP, 6 runs (99 to 102 atoms): 292 to 519 s each on 16 vCPUs (AMD EPYC, Intel Xeon).", "r²SCAN response to a field in VASP, 4 runs (99 to 102 atoms): 1,040 to 1,951 s each on 16 vCPUs (AMD EPYC, Intel Xeon).", "r²SCAN+rVV10 force constants in VASP, 4 runs (99 to 102 atoms): 507 to 998 s each on 16 vCPUs (AMD EPYC, Intel Xeon).", "r²SCAN+rVV10 elastic constants in VASP, 6 runs (99 to 102 atoms): 898 to 3,367 s each on 16 vCPUs (AMD EPYC, Intel Xeon).", "HSE06 levels in VASP, 4 runs (99 to 102 atoms): 183 to 456 s each on 16 vCPUs (AMD EPYC, Intel Xeon).", "r²SCAN optical spectrum in VASP, 4 runs (99 to 102 atoms): 584 to 1,061 s each on 16 vCPUs (AMD EPYC, Intel Xeon)."]}